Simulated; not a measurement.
{"formula": "Gd2Zr2O7", "space_group": "C2/m", "property": "effective masses", "method": {"name": "r²SCAN without spin–orbit coupling or phonons, as the bare bands' conductivity masses, averaged over each edge's carriers at 300 K", "program": "The DFT code and BoltzTraP2 26.3.1", "known_error": "We have no test on magnets, whose masses depend strongly on the functional."}, "notes": ["A carrier's mass is the harmonic mean over directions.", "The distance to the next band is the least at one k-point, among the states within 0.1 eV of the edge.", "Spin–orbit coupling on its heavy atoms can change the masses markedly.", "The moments are held in their order, which a real crystal may have lost at 300 K. Another order, even of nearly the same energy, can halve or double a heavy mass.", "Coordinates of k are in the reciprocal axes of the conventional cell.", "The remaining notes are on the crystal's structure and ground state.", "The gap in r²SCAN is typically 20 to 30% too narrow, by our tests.", "r²SCAN can choose the wrong magnetic order, or give one to a crystal that really has none."], "caution": "The crystal's structure or ground state is in some doubt; see the notes after the results.", "structure": {"cell": {"a": 7.002, "b": 9.578, "c": 5.59, "beta": 99.97}, "sites": [["Gd", "4g", 0, 0.3083, 0], ["Zr", "4i", 0.256, 0, 0.4012], ["O", "2c", 0, 0, 0.5], ["O", "4i", 0.4423, 0, 0.7279], ["O", "8j", 0.2327, 0.1719, 0.2023]], "relaxed_in": "r²SCAN", "starting_structure": "a calculated one from the Alexandria database"}, "values": {"electron_mass_mₑ": 0.6, "electron_masses_by_direction_mₑ": {"normal to the ab plane": 0.57, "along b": 0.6, "along a": 0.65}, "electron_density_of_states_mass_mₑ": 0.59, "effective_density_of_conduction_states_at_300_K_per_cm3": 1.1e+19, "conduction_bottom_at": "Γ", "distance_to_the_next_conduction_band_of_its_spin_eV": 0.45, "hole_mass_mₑ": 2.6, "hole_masses_by_direction_mₑ": {"at 8° from [10−1]": 1.3, "along b": 3.4, "at 5° from [101]": 10}, "hole_density_of_states_mass_mₑ": 4.2, "effective_density_of_valence_states_at_300_K_per_cm3": 2.2e+20, "valence_top_at": "zone-boundary point k = (0, 1, 0.5)", "distance_to_the_next_valence_band_of_its_spin_eV": 0.13}, "ground_state": {"method": "r²SCAN", "program": "dft", "energy_above_hull_meV_per_atom": 117, "magnetic_order": "antiferromagnetic"}, "notes_on_the_results": {"notes": ["The remaining notes are on the crystal's structure and ground state.", "Another structure of this formula, one from the Materials Project in space group Fd-3m, lies 99 meV per atom below the crystal."]}, "run_times": {"this_property": ["r²SCAN single point with band energies, 5 runs (11 atoms, 240 k-points, spin-polarised): from 25 s (bands at 89 k-points) to 49 s (bands at 265 k-points) on 16 vCPUs (AMD EPYC), summing to 3.4 min.", "BoltzTraP2, band interpolation and Boltzmann transport (11 atoms, 12 bands, 611 irreducible k-points): 10 s on 4 vCPUs (AMD EPYC).", "Together these used 56 vCPU-minutes."]}}